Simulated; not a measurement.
{"property": "formation energy and charge levels of a defect in a 2D semiconductor or insulator", "host": "monolayer MoTe₂ (2H)", "formula": "MoTe2", "defect": "Mn on a site of Mo beside a vacancy on a site of Te", "symbol": "Mn_Mo–v_Te", "series": ["Atoms on a site of Mo, beside a vacancy on a site of Te, in monolayer MoTe₂, with what is put in changing", "Monolayers with Mn on the site of a cation beside a vacancy on the site of an anion, with the host changing"], "method": "Plane-wave PAW DFT in our DFT code, on a free-standing monolayer that repeats only in its plane, with no symmetry and no vibrations. r²SCAN+rVV10 made 110 rough relaxations in a cell of 36 sites at one k-point, from different sites, remade bonds, random moves and net spins, and from the lowest neutral shapes among 120 relaxations in the learned potential PET-MAD and in another. r²SCAN+rVV10 relaxed the lowest few at each charge in the main cell of 108 sites at Γ, and HSE06, which has no dispersion here, relaxed the lowest few of those, and each charge's shape at the next. r²SCAN+rVV10 also tried HSE06's lowest. rev-vdW-DF2 relaxed only r²SCAN+rVV10's lowest, or failing that HSE06's. Each of these three functionals has its own lattice, which is held. Forces were brought under 0.025 eV/Å. The charges from −2 to +2 were tried. The screened hybrid is a single point on HSE06's structure. It is r²SCAN with a share of exact exchange that follows the sheet's calculated screening, from 5% at short range to 100% at long range. Spin–orbit coupling is only in the values that name it, which are single points with any moment along the normal. Each listed charge's lowest state in the main cell was tested by our DFT code's search for lower electronic states. A charged cell is corrected to a lone defect by our own form of the dielectric-slab correction (after Komsa and others, Phys. Rev. X 4, 031044), with r²SCAN+rVV10's static polarisabilities and the far atoms' potentials. The large cell has 243 sites.", "lab_check_and_known_error": "This kind missed its lab check for levels, sites and ionisation energies, and passed it for the type of doping. The levels were measured by tunnelling in Mo and W dichalcogenides on substrates, while these sheets are free, and are themselves uncertain by 0.1 to 0.35 eV. With spin–orbit shifts added, HSE06's one-electron levels missed 21 measured depths by 0.30 eV on average (14% of the gap, against a mark of 10%), mostly by being shallower, and ordered 87% of clearly different pairs rightly. Its charge transition levels missed 12 by 0.29 eV (15%), the screened hybrid's by 0.27 (14%), and both ordered only 55% rightly. HSE06 had the measured type of doping in 24 of 26 cases, and the site, shape or spin in 10 of 14, some of them measured on thicker crystals, and two hosts' ionisation energies missed by 3% on average. Before doubtful measurements were set aside those were 25 of 29, 10 of 15 and, for three hosts, 6%. No formation energy was checked against a measurement. In r²SCAN+rVV10, and mostly in Mo and W dichalcogenides, a cell about twice as large moved formation energies and levels by 0.02 eV on average (under 1% of the mean energy or gap), though a shallow carrier's can move by 0.2. In that functional VASP repeated 49 formation energies to 0.02 eV on average (0.7% of their mean size), and 99 levels to under 0.01 eV (0.3% of the gap). In 59 cases from across this kind, a search with three times the starts found an HSE06 state that was over 0.1 eV lower (4% of a typical gap) at 10 of 195 charges, by up to 0.85 eV, though at none in a Mo or W dichalcogenide.", "definitions": "A defect counts as named while its guests stay near their sites and no other atom leaves its own by most of a bond. Other defects of the same atoms, such as swaps, weren't searched in full. Charge transition levels are thermodynamic, between the lowest shapes and spins found at each charge, and include the weakly screened energy of charging a sheet in vacuum. Of the band gaps, only the screened hybrid's and G₀W₀'s have that energy too, so a level just beyond another method's edge (a negative depth) can be inside a free sheet's gap. The screened hybrid's depths can be a few tenths of an eV too large, as its gap is mostly wider than G₀W₀'s and lacks spin–orbit coupling. A substrate or a dielectric would narrow the gap, and make donors and acceptors shallower. A carrier spreads over the cell if its mean weight on the outer half of the atoms is over 60% of that on all. A charge that is only such a carrier isn't counted, and a method that doesn't hold a charge has no value for its levels. A defect that is positive at mid-gap acts as a donor, and one that is negative as an acceptor, while a neutral one may still be a deep trap. There two charges are given where a level lies within 0.1 eV, and a neutral defect's spread carrier counts as given up. The screening length is 2π times the in-plane polarisability. One-electron levels are Kohn–Sham eigenvalues above that method's valence band, aligned by the far atoms with no charge correction. They're among the ten bands on either side of the last filled one, less those that spread over the cell. Without spin or spin–orbit coupling each holds two electrons. HSE06's solid reservoirs have r²SCAN+rVV10's cells, which are scaled to its own minimum unless they hold layers, chains or molecules. In a limit that is rich in one of the host's elements, the monolayer sets the other's, and no further compound is considered. A method in which the monolayer is unstable against its elements has no such limits. Heights count from the bent sheet, and nearest atoms are in Å from the defect's middle, with z along the normal. Moments are Hirshfeld's. A small v is a vacancy.", "notes": ["The functionals differ over magnetic metals, and HSE06 suits them least, so formation energies from metallic Mn are less sure, though the levels don't rest on that. In HSE06, r²SCAN+rVV10 and rev-vdW-DF2 that metal has 4.0, 2.8 and 0.5 μB, and a cohesion of 2.3, 3.3 and 4.0 eV an atom.", "Mn_Mo–v_Te(+1) has another spin within 0.05 eV in HSE06, so its spin is undecided.", "Mn_Mo–v_Te(+1) has opposed moments in HSE06, which favours them, so it may be a broken-symmetry stand-in for the true spin state. Its largest moment is 3.7 μB there, and 3.3 in r²SCAN+rVV10.", "Mn_Mo–v_Te(0) is counted, in r²SCAN+rVV10 and the runs that start from it, with another shape. There: One Te lies 1.79 Å inwards and 0.15 Å sideways from a site of Te, with 2 Mo at 2.57 and 2.59 Å and 1 Mn at 2.61 Å. One Mn lies 0.72 Å sideways from a site of Mo, with 5 Te at 2.58 (×4) and 2.61 Å and 2 Mo at 2.98 and 3.03 Å. A site of Te is empty, and around it Mo–Mo is 4.35 Å, against 3.54 Å in the perfect sheet. Of the host's atoms, these have drawn together: Mo–Mo from 3.54 to 3.16 Å (×2) and Mo–Mo from 3.54 to 3.19 Å.", "Mn_Mo–v_Te(0) has another spin within 0.05 eV in HSE06, so its spin is undecided.", "Mn_Mo–v_Te(0) has opposed moments in HSE06, which favours them, so it may be a broken-symmetry stand-in for the true spin state. Its largest moment is 3.8 μB there, and 3.2 in r²SCAN+rVV10.", "Mn_Mo–v_Te(-1) has opposed moments in HSE06, which favours them, so it may be a broken-symmetry stand-in for the true spin state. Its largest moment is 3.6 μB there, and 3.2 in r²SCAN+rVV10.", "Mn_Mo–v_Te(-2) is counted, in r²SCAN+rVV10 and the runs that start from it, with a net spin of 3 μB.", "Mn_Mo–v_Te(-2) has another spin within 0.05 eV in HSE06, so its spin is undecided.", "Mn_Mo–v_Te(-2) has opposed moments in HSE06, which favours them, so it may be a broken-symmetry stand-in for the true spin state. Its largest moment is 3.8 μB there, and 3.2 in r²SCAN+rVV10.", "Mn_Mo–v_Te(-2) ended with other moments in rev-vdW-DF2 than it started with.", "In r²SCAN+rVV10 the level to the charge +2 lies well inside the valence band, and isn't listed."], "host_values": {"lattice_constants_Å": {"HSE06": [3.512], "r²SCAN+rVV10": [3.54], "rev-vdW-DF2": [3.538]}, "bonds_in_HSE06_Å": {"Mo–Te": [2.7]}, "band_gap_eV": {"HSE06": 1.57, "screened hybrid": 1.9, "r²SCAN+rVV10": 1.17, "rev-vdW-DF2": 1.11, "r²SCAN+rVV10 with spin–orbit coupling": 1.04, "G₀W₀ from r²SCAN, on HSE06's structure": 1.67}, "valence_band_from_the_vacuum_eV": {"HSE06": -5.22, "screened hybrid": -5.4, "r²SCAN+rVV10": -5.08, "rev-vdW-DF2": -5.08, "r²SCAN+rVV10 with spin–orbit coupling": -4.95}, "static_screening_length_in_r²SCAN+rVV10_Å": 67.6, "carriers_trapped_by_the_perfect_sheet": {"about": "In the same cells and methods, the sheet with no defect was searched for a pair of holes or of electrons that traps itself, from joined atoms and broken bonds, and in HSE06 for a single carrier, from a few distortions. A positive depth means that they are lower trapped than in the band, and a negative one that the state is metastable. No barrier to trapping was calculated, and none of this was checked against a measurement.", "states": [{"carriers": "an electron", "structure_in_HSE06": "No bond is made or broken. The largest moment is 0.78 μB, on Mo.", "transition": "(0/-1)", "below_the_conduction_band_eV": {"HSE06": -0.06, "screened hybrid": 0.02}}, {"carriers": "two electrons", "structure_in_HSE06": "No bond is made or broken. The largest moment is 0.80 μB, on Mo.", "transition": "(0/-2)", "below_the_conduction_band_eV": {"HSE06": -0.33, "screened hybrid": -0.24}}]}, "formation_energy_eV_per_formula_unit": {"HSE06": -1.0, "r²SCAN+rVV10": -0.66, "rev-vdW-DF2": -0.53}}, "formation_energy_when_neutral_eV": {"caution": "Some of these results are doubtful; see the notes after them.", "from α-Mn, bcc Mo and solid Te (P3_121)": {"HSE06": 2.72, "r²SCAN+rVV10": 2.57, "rev-vdW-DF2": 3.11, "r²SCAN+rVV10 in the large cell": 2.58}, "on the two limits": "They are lower bounds, since a guest's own compounds with the host's elements may form first, which can raise them by several eV.", "Mo-rich, with Mn from α-Mn": {"HSE06": 2.22, "r²SCAN+rVV10": 2.24, "rev-vdW-DF2": 2.84}, "Te-rich, with Mn from α-Mn": {"HSE06": 1.72, "r²SCAN+rVV10": 1.91, "rev-vdW-DF2": 2.57}, "notes_on_the_results": {"caution": ["At the charge 0, r²SCAN+rVV10 has another shape or spin than HSE06, and rev-vdW-DF2 starts from that."]}}, "energy_to_part_it_into_its_two_neutral_defects_eV": {"HSE06": 1.13, "r²SCAN+rVV10": 0.91, "rev-vdW-DF2": 0.35}, "charge_with_the_Fermi_level_at_mid_gap": {"HSE06": "0 or -1", "screened hybrid": "0 or -1", "r²SCAN+rVV10": "0 or -1", "rev-vdW-DF2": "0 or -1"}, "charges_stable_within_the_gap": {"HSE06": [1, 0, -1], "screened hybrid": [1, 0, -1]}, "charge_transition_levels": [{"transition": "(+1/0)", "caution": "Some of these results are doubtful; see the notes after them.", "from_the_vacuum_eV": {"HSE06": -5.06, "screened hybrid": -4.96, "r²SCAN+rVV10": -4.97, "rev-vdW-DF2": -5.06, "r²SCAN+rVV10 with spin–orbit coupling": -4.95, "r²SCAN+rVV10 in the large cell": -4.95}, "above_the_valence_band_eV": {"HSE06": 0.15, "screened hybrid": 0.44, "r²SCAN+rVV10": 0.11, "rev-vdW-DF2": 0.02, "r²SCAN+rVV10 with spin–orbit coupling": 0.0, "r²SCAN+rVV10 in the large cell": 0.13}, "below_the_conduction_band_eV": {"HSE06": 1.42, "screened hybrid": 1.46, "r²SCAN+rVV10": 1.06, "rev-vdW-DF2": 1.09, "r²SCAN+rVV10 with spin–orbit coupling": 1.04, "r²SCAN+rVV10 in the large cell": 1.04}, "notes_on_the_results": {"caution": ["At the charge 0, r²SCAN+rVV10 has another shape or spin than HSE06, and rev-vdW-DF2 starts from that."]}}, {"transition": "(0/-1)", "caution": "Some of these results are doubtful; see the notes after them.", "from_the_vacuum_eV": {"HSE06": -4.45, "screened hybrid": -4.42, "r²SCAN+rVV10": -4.49, "rev-vdW-DF2": -4.48, "r²SCAN+rVV10 with spin–orbit coupling": -4.46, "r²SCAN+rVV10 in the large cell": -4.49}, "above_the_valence_band_eV": {"HSE06": 0.77, "screened hybrid": 0.98, "r²SCAN+rVV10": 0.59, "rev-vdW-DF2": 0.6, "r²SCAN+rVV10 with spin–orbit coupling": 0.48, "r²SCAN+rVV10 in the large cell": 0.59}, "below_the_conduction_band_eV": {"HSE06": 0.8, "screened hybrid": 0.93, "r²SCAN+rVV10": 0.59, "rev-vdW-DF2": 0.51, "r²SCAN+rVV10 with spin–orbit coupling": 0.56, "r²SCAN+rVV10 in the large cell": 0.58}, "notes_on_the_results": {"caution": ["At the charge 0, r²SCAN+rVV10 has another shape or spin than HSE06, and rev-vdW-DF2 starts from that."]}}, {"transition": "(-1/-2)", "from_the_vacuum_eV": {"HSE06": -3.51, "screened hybrid": -3.45, "r²SCAN+rVV10": -3.49, "rev-vdW-DF2": -3.62, "r²SCAN+rVV10 with spin–orbit coupling": -3.48, "r²SCAN+rVV10 in the large cell": -3.52}, "above_the_valence_band_eV": {"HSE06": 1.7, "screened hybrid": 1.95, "r²SCAN+rVV10": 1.58, "rev-vdW-DF2": 1.46, "r²SCAN+rVV10 with spin–orbit coupling": 1.46, "r²SCAN+rVV10 in the large cell": 1.56}, "below_the_conduction_band_eV": {"HSE06": -0.13, "screened hybrid": -0.05, "r²SCAN+rVV10": -0.41, "rev-vdW-DF2": -0.35, "r²SCAN+rVV10 with spin–orbit coupling": -0.43, "r²SCAN+rVV10 in the large cell": -0.38}, "notes_on_the_results": {"caution": ["In HSE06 and the screened hybrid the perfect sheet's own level for trapped electrons is deeper than this one or within 0.2 eV of it, so in this step the defect holds them little better, if at all. At the charge -2, r²SCAN+rVV10 has another shape or spin than HSE06, and rev-vdW-DF2 starts from that."]}}], "agreement_of_the_methods": "HSE06, r²SCAN+rVV10 and rev-vdW-DF2 agree on the sign of the formation energy from the elements, and span 0.54 eV, or 17% of the largest. HSE06, screened hybrid, r²SCAN+rVV10 and rev-vdW-DF2 agree on its charge at mid-gap, though a level lies close to there. From the vacuum, the 4 functionals' (+1/0) levels span 0.10 eV, or 6% of HSE06's gap. From the vacuum, the 4 functionals' (0/-1) levels span 0.07 eV, or 4% of HSE06's gap. From the vacuum, the 4 functionals' (-1/-2) levels span 0.17 eV, or 11% of HSE06's gap.", "states": [{"charge": 1, "method": "HSE06", "net_spin_μB": 0, "structure": "One Te lies 1.79 Å inwards and 0.06 Å sideways from a site of Te, with 2 Mo at 2.56 Å and 1 Mn at 2.66 Å. One Mn lies 0.69 Å sideways from a site of Mo, with 5 Te at 2.61 (×4) and 2.66 Å and 2 Mo at 3.02 Å. A site of Te is empty, and around it Mo–Mo is 4.36 Å, against 3.51 Å in the perfect sheet. Of the host's atoms, these have drawn together: Mo–Mo from 3.51 to 3.11 Å (×2) and Mo–Mo from 3.51 to 3.15 Å (×2).", "largest_moments_μB": ["Mn 3.69", "Mo -1.09", "Mo -1.08", "Mo -0.35", "Mo -0.35", "Mo 0.34", "Mo -0.29"], "Bader_charges_e": ["Te -0.40", "Mn +0.76"], "one_electron_levels_in_the_gap_eV": {"HSE06": ["0.82: up, empty, 73% on Mo, 25% on Te", "0.93: up, empty, 69% on Mo, 30% on Te", "1.06: up, empty, 57% on Mo, 36% on Te, 8% on Mn", "1.25: up, empty, 52% on Te, 36% on Mo, 12% on Mn", "1.37: up, empty, 53% on Mo, 40% on Te, 7% on Mn", "1.49: up, empty, 62% on Mo, 37% on Te", "1.11 (×2): down, empty, 55% on Mo, 38% on Te, 8% on Mn", "1.20: down, empty, 60% on Mo, 40% on Te", "1.30: down, empty, 61% on Mo, 33% on Te, 6% on Mn", "1.51: down, empty, 57% on Mo, 41% on Te"], "r²SCAN+rVV10 with spin–orbit coupling": ["0.33: empty", "0.45: empty", "0.62: empty", "0.70 (×3): empty", "0.76: empty", "0.83: empty", "0.99: empty"]}, "charge_correction_eV": 0.66, "nearest_atoms": ["Te 0.00 0.63 0.00", "Mn 0.00 -2.03 0.00", "Mo 2.18 1.97 0.00", "Mo -2.18 1.97 0.00", "Te 1.85 -2.35 -1.81", "Te -1.85 -2.36 1.81", "Te -1.85 -2.36 -1.81", "Te 1.85 -2.36 1.81", "Mo 1.86 -4.40 0.00", "Mo -1.86 -4.40 0.00", "Te -1.76 3.77 -1.90", "Te -1.76 3.77 1.90", "Te 1.76 3.77 1.90", "Te 1.76 3.77 -1.90", "Te 3.59 0.67 -1.87", "Te 3.59 0.67 1.87", "Te -3.59 0.67 1.87", "Te -3.59 0.67 -1.87", "Mo 3.62 -1.28 0.00", "Mo -3.62 -1.28 0.00", "Te 0.00 -5.37 1.74", "Te 0.00 -5.37 -1.75", "Mo 0.00 4.57 0.00"], "next_states_found": [{"higher_by_eV": {"HSE06": 0.04}, "net_spin_μB": 6, "structure": "One Te lies 1.79 Å inwards and 0.10 Å sideways from a site of Te, with 2 Mo at 2.57 Å and 1 Mn at 2.64 Å. One Mn lies 0.71 Å sideways from a site of Mo, with 5 Te at 2.61 (×4) and 2.64 Å and 2 Mo at 3.02 Å. A site of Te is empty, and around it Mo–Mo is 4.32 Å, against 3.51 Å in the perfect sheet. Of the host's atoms, these have drawn together: Mo–Mo from 3.51 to 3.10 Å (×2). Its moments are opposed (a broken-symmetry state), so this isn't a true gap between multiplets."}, {"higher_by_eV": {"HSE06": 0.06}, "net_spin_μB": 2, "structure": "One Mn lies 0.12 Å along the normal and 0.39 Å sideways from a site of Mo, with 5 Te at 2.64 (×3), 2.65 and 2.76 Å and 2 Mo at 3.26 Å. A site of Te is empty, and around it Mo–Mo is 3.71 Å, against 3.51 Å in the perfect sheet. The two sites are 2.71 Å apart. Its moments are opposed (a broken-symmetry state), so this isn't a true gap between multiplets."}]}, {"charge": 0, "method": "HSE06", "net_spin_μB": 1, "structure": "One Mn lies 0.11 Å along the normal and 0.28 Å sideways from a site of Mo, with 5 Te at 2.65 (×4) and 2.76 Å and 2 Mo at 3.35 Å. A site of Te is empty, and around it Mo–Mo is 3.74 Å, against 3.51 Å in the perfect sheet. The two sites are 2.71 Å apart.", "largest_moments_μB": ["Mn 3.82", "Mo -1.35", "Mo 0.91", "Mo -0.61", "Mo -0.52", "Mo -0.47", "Mo -0.44"], "Bader_charges_e": ["Mn +0.81"], "one_electron_levels_in_the_gap_eV": {"HSE06": ["1.04: up, empty, 66% on Mo, 30% on Te", "1.20: up, empty, 66% on Mo, 30% on Te, 5% on Mn", "1.28: up, empty, 61% on Mo, 34% on Te", "1.32: up, empty, 67% on Te, 16% on Mn, 16% on Mo", "0.05: down, filled, 63% on Mo, 33% on Te", "0.08: down, filled, 69% on Mo, 29% on Te", "1.28: down, empty, 69% on Mo, 29% on Te", "1.52: down, empty, 64% on Mo, 33% on Te", "1.57: down, empty, 64% on Mo, 35% on Te"], "r²SCAN+rVV10 with spin–orbit coupling": ["0.08: filled", "0.14: filled", "0.44: empty", "0.71 (×2): empty", "0.78 (×2): empty", "0.85: empty", "0.93: empty", "1.03: empty"]}, "nearest_atoms": ["Mn 0.00 -1.16 -0.16", "Te 0.01 1.16 -1.66", "Te 1.75 -1.85 1.70", "Te -1.75 -1.86 1.71", "Te -1.84 -1.95 -1.88", "Te 1.84 -1.96 -1.88", "Mo 1.85 2.31 -0.14", "Mo -1.88 2.34 -0.15", "Mo -1.85 -3.95 -0.04", "Mo 1.85 -3.95 -0.04", "Te 3.45 1.18 1.72", "Te -3.45 1.16 1.73", "Te 1.72 4.18 1.78", "Te -1.72 4.17 1.79", "Mo -3.55 -0.86 -0.06", "Mo 3.58 -0.87 -0.06", "Te 0.00 -4.94 -1.78", "Te 0.00 -4.90 1.72"], "next_states_found": [{"higher_by_eV": {"HSE06": 0.01}, "net_spin_μB": 3, "structure": "One Mn lies 0.12 Å along the normal and 0.39 Å sideways from a site of Mo, with 5 Te at 2.63 (×4) and 2.77 Å and 2 Mo at 3.29 Å. A site of Te is empty, and around it Mo–Mo is 3.77 Å, against 3.51 Å in the perfect sheet. The two sites are 2.71 Å apart. Its moments are opposed (a broken-symmetry state), so this isn't a true gap between multiplets."}, {"higher_by_eV": {"HSE06": 0.09}, "net_spin_μB": 3, "structure": "One Te lies 1.79 Å inwards and 0.07 Å sideways from a site of Te, with 2 Mo at 2.56 and 2.58 Å and 1 Mn at 2.66 Å. One Mn lies 0.70 Å sideways from a site of Mo, with 5 Te at 2.60 (×4) and 2.66 Å and 2 Mo at 3.05 and 3.07 Å. A site of Te is empty, and around it Mo–Mo is 4.36 Å, against 3.51 Å in the perfect sheet. Of the host's atoms, these have drawn together: Mo–Mo from 3.51 to 3.10 Å and Mo–Mo from 3.51 to 3.13 Å. Its moments are opposed (a broken-symmetry state), so this isn't a true gap between multiplets."}]}, {"charge": -1, "method": "HSE06", "net_spin_μB": 4, "structure": "One Te lies 1.79 Å inwards and 0.13 Å sideways from a site of Te, with 2 Mo at 2.57 Å and 1 Mn at 2.65 Å. One Mn lies 0.75 Å sideways from a site of Mo, with 5 Te at 2.60 (×4) and 2.65 Å and 2 Mo at 3.04 Å. A site of Te is empty, and around it Mo–Mo is 4.28 Å, against 3.51 Å in the perfect sheet. Of the host's atoms, these have drawn together: Mo–Mo from 3.51 to 3.14 Å (×2).", "largest_moments_μB": ["Mn 3.65", "Mo 1.28", "Mo 1.27", "Mo -0.61", "Mo -0.61", "Mo -0.39", "Mo -0.38"], "Bader_charges_e": ["Te -0.41", "Mn +0.76"], "one_electron_levels_in_the_gap_eV": {"HSE06": ["0.10: up, filled, 68% on Mo, 31% on Te", "0.21: up, filled, 68% on Mo, 29% on Te", "1.21: up, empty, 63% on Mo, 31% on Te, 6% on Mn", "1.42 (×2): up, empty, 52% on Te, 38% on Mo, 10% on Mn", "1.50: up, empty, 56% on Te, 42% on Mo", "0.11: down, filled, 70% on Mo, 27% on Te", "0.16: down, filled, 70% on Mo, 28% on Te", "1.18: down, empty, 58% on Mo, 38% on Te"], "r²SCAN+rVV10 with spin–orbit coupling": ["0.11 (×4): filled", "0.79: empty", "0.85: empty", "0.92: empty", "0.96: empty"]}, "charge_correction_eV": 0.62, "nearest_atoms": ["Te 0.00 0.60 0.00", "Mn 0.00 -2.05 0.00", "Mo 2.14 2.02 0.00", "Mo -2.14 2.02 0.00", "Te -1.85 -2.34 -1.81", "Te 1.85 -2.34 1.81", "Te 1.85 -2.34 -1.81", "Te -1.85 -2.34 1.81", "Mo -1.96 -4.38 0.00", "Mo 1.96 -4.38 0.00", "Te -1.76 3.82 1.90", "Te -1.76 3.82 -1.90", "Te 1.76 3.82 1.90", "Te 1.76 3.82 -1.90", "Te -3.58 0.69 1.85", "Te -3.58 0.69 -1.85", "Te 3.58 0.69 -1.85", "Te 3.58 0.69 1.85", "Mo 3.61 -1.30 0.00", "Mo -3.61 -1.30 0.00", "Te 0.00 -5.31 -1.69", "Te 0.00 -5.31 1.69", "Mo 0.00 4.63 0.00"], "next_states_found": [{"higher_by_eV": {"HSE06": 0.09}, "net_spin_μB": 6, "structure": "One Te lies 1.79 Å inwards and 0.11 Å sideways from a site of Te, with 2 Mo at 2.56 and 2.58 Å and 1 Mn at 2.64 Å. One Mn lies 0.72 Å sideways from a site of Mo, with 5 Te at 2.59 (×2), 2.62 (×2) and 2.64 Å and 2 Mo at 2.99 and 3.06 Å. A site of Te is empty, and around it Mo–Mo is 4.20 Å, against 3.51 Å in the perfect sheet. Of the host's atoms, these have drawn together: Mo–Mo from 3.51 to 3.05 Å and Mo–Mo from 3.51 to 3.14 Å. Its moments are opposed (a broken-symmetry state), so this isn't a true gap between multiplets."}, {"higher_by_eV": {"HSE06": 0.15}, "net_spin_μB": 2, "structure": "One Te lies 1.79 Å inwards and 0.14 Å sideways from a site of Te, with 2 Mo at 2.58 Å and 1 Mn at 2.65 Å. One Mn lies 0.76 Å sideways from a site of Mo, with 5 Te at 2.60 (×4) and 2.65 Å and 2 Mo at 3.00 Å. A site of Te is empty, and around it Mo–Mo is 4.35 Å, against 3.51 Å in the perfect sheet. Of the host's atoms, these have drawn together: Mo–Mo from 3.51 to 3.16 Å (×3). Its moments are opposed (a broken-symmetry state), so this isn't a true gap between multiplets."}]}, {"charge": -2, "method": "HSE06", "net_spin_μB": 5, "structure": "One Te lies 1.78 Å inwards and 0.08 Å sideways from a site of Te, with 2 Mo at 2.57 Å and 1 Mn at 2.68 Å. One Mn lies 0.73 Å sideways from a site of Mo, with 5 Te at 2.60 (×2), 2.62 (×2) and 2.68 Å and 2 Mo at 3.01 and 3.08 Å. A site of Te is empty, and around it Mo–Mo is 4.28 Å, against 3.51 Å in the perfect sheet. Of the host's atoms, these have drawn together: Mo–Mo from 3.51 to 3.10 Å and Mo–Mo from 3.51 to 3.11 Å.", "largest_moments_μB": ["Mn 3.78", "Mo 1.32", "Mo 1.31", "Mo -0.54", "Mo -0.48", "Mo -0.45", "Mo 0.45"], "Bader_charges_e": ["Te -0.40", "Mn +0.81"], "one_electron_levels_in_the_gap_eV": {"HSE06": ["0.14: up, filled, 66% on Mo, 33% on Te", "0.18: up, filled, 68% on Mo, 30% on Te", "0.62: up, filled, 61% on Mo, 33% on Te, 6% on Mn", "1.46: up, empty, 63% on Mo, 37% on Te", "1.51: up, empty, 66% on Te, 19% on Mn, 15% on Mo", "1.56: up, empty, 57% on Te, 41% on Mo", "0.17: down, filled, 71% on Mo, 27% on Te", "0.41: down, filled, 67% on Mo, 30% on Te", "1.48: down, empty, 61% on Mo, 37% on Te"], "r²SCAN+rVV10 with spin–orbit coupling": ["0.16: filled", "0.22 (×2): filled", "0.25: filled", "0.35: filled", "0.41: filled", "0.92 (×2): empty"]}, "charge_correction_eV": 2.53, "nearest_atoms": ["Te 0.01 0.63 -0.01", "Mn -0.02 -2.05 0.00", "Mo -2.13 2.05 0.00", "Mo 2.14 2.06 0.00", "Te -1.85 -2.36 1.82", "Te -1.85 -2.36 -1.83", "Te 1.85 -2.37 1.80", "Te 1.85 -2.37 -1.80", "Mo -1.87 -4.42 0.00", "Mo 1.90 -4.45 0.00", "Te 3.55 0.65 1.82", "Te 3.56 0.65 -1.82", "Te -3.55 0.66 1.83", "Te -3.55 0.66 -1.83", "Te 1.76 3.83 1.91", "Te 1.76 3.83 -1.91", "Te -1.75 3.83 1.91", "Te -1.75 3.83 -1.91", "Mo 3.64 -1.37 0.00", "Mo -3.63 -1.35 0.00", "Te 0.01 -5.36 1.73", "Te 0.01 -5.36 -1.73", "Mo 0.01 4.63 0.00"], "next_states_found": [{"higher_by_eV": {"HSE06": 0.05}, "net_spin_μB": 3, "structure": "One Te lies 1.79 Å inwards and 0.08 Å sideways from a site of Te, with 2 Mo at 2.60 Å and 1 Mn at 2.62 Å. One Mn lies 0.68 Å sideways from a site of Mo, with 5 Te at 2.60 (×4) and 2.62 Å and 2 Mo at 3.06 and 3.08 Å. A site of Te is empty, and around it Mo–Mo is 4.41 Å, against 3.51 Å in the perfect sheet. Of the host's atoms, these have drawn together: Mo–Mo from 3.51 to 3.10 Å, Mo–Mo from 3.51 to 3.14 Å (×2) and Mo–Mo from 3.51 to 3.16 Å. Its moments are opposed (a broken-symmetry state), so this isn't a true gap between multiplets."}, {"higher_by_eV": {"HSE06": 0.13}, "net_spin_μB": 3, "structure": "One Te lies 1.79 Å inwards and 0.11 Å sideways from a site of Te, with 2 Mo at 2.56 Å and 1 Mn at 2.72 Å. One Mn lies 0.80 Å sideways from a site of Mo, with 5 Te at 2.60 (×2), 2.62 (×2) and 2.72 Å and 2 Mo at 2.96 and 3.06 Å. A site of Te is empty, and around it Mo–Mo is 4.25 Å, against 3.51 Å in the perfect sheet. Of the host's atoms, these have drawn together: Mo–Mo from 3.51 to 3.12 Å and Mo–Mo from 3.51 to 3.13 Å. Its moments are opposed (a broken-symmetry state), so this isn't a true gap between multiplets."}]}], "lowest_neutral_shapes_of_the_search": [{"method": "r²SCAN+rVV10, roughly, in the small cell", "above_the_lowest_eV": 0.0, "net_spin_μB": 1, "structure": "One Te lies 1.79 Å inwards and 0.12 Å sideways from a site of Te, with 2 Mo at 2.55 and 2.61 Å and 1 Mn at 2.61 Å. One Mn lies 0.69 Å sideways from a site of Mo, with 5 Te at 2.58 (×2) and 2.60 (×3) Å and 3 Mo at 2.94, 3.08 and 3.46 Å. A site of Te is empty, and around it Mo–Mo is 4.37 Å, against 3.54 Å in the perfect sheet. Of the host's atoms, these have drawn together: Mo–Mo from 3.54 to 3.12 Å and Mo–Mo from 3.54 to 3.15 Å."}, {"method": "r²SCAN+rVV10, roughly, in the small cell", "above_the_lowest_eV": 0.2, "net_spin_μB": 1, "structure": "One Mn lies 0.12 Å along the normal and 0.30 Å sideways from a site of Mo, with 5 Te at 2.62 (×2), 2.63 (×2) and 2.69 Å and 2 Mo at 3.30 and 3.34 Å. A site of Te is empty, and around it Mo–Mo is 3.75 Å, against 3.54 Å in the perfect sheet. The two sites are 2.71 Å apart."}, {"method": "r²SCAN+rVV10, roughly, in the small cell", "above_the_lowest_eV": 0.56, "net_spin_μB": 1, "structure": "One Te lies in the sheet's middle plane, in a hollow, with 2 Mo at 2.53 and 2.55 Å and 1 Mn at 2.58 Å. One Mn lies 1.16 Å sideways from a site of Mo, with 7 Te at 2.58, 2.62 (×4) and 3.31 (×2) Å and 2 Mo at 2.83 Å. A site of Te is empty, and around it Mo–Mo is 2.98 Å, against 3.54 Å in the perfect sheet. A site of Te is empty, and around it Mo–Mo is 2.98 Å, against 3.54 Å in the perfect sheet. Of the host's atoms, these have drawn together: Mo–Mo from 3.54 to 2.98 Å and Mo–Mo from 3.54 to 3.09 Å (×2)."}], "run_times": ["r²SCAN+rVV10 single point in our DFT code (36 atoms): 14 s on 4 vCPUs (AMD EPYC).", "r²SCAN+rVV10 rough relaxations of the search, up to eight in turn, in our DFT code, 20 runs (35 atoms): 118 to 3,992 s each on 4 vCPUs (AMD EPYC, Intel Xeon).", "relaxations with a learned potential, and not DFT (35 atoms): 8 s on one shared H100.", "relaxations with the learned potential PET-MAD, and not DFT (35 atoms): 85 s on 16 vCPUs (AMD EPYC).", "r²SCAN+rVV10 single point in our DFT code, 6 runs (107 to 108 atoms): 43 to 291 s each on 16 vCPUs (AMD EPYC, Intel Xeon).", "r²SCAN+rVV10 relaxation in our DFT code, 21 runs (107 atoms): 136 to 1,116 s each on 16 vCPUs (AMD EPYC, Intel Xeon).", "HSE06 single point in our DFT code (108 atoms): 14 s on one H100.", "HSE06 relaxation in our DFT code, 22 runs (107 atoms): 23 to 61 s each on one H100.", "HSE06 search for a lower electronic state in our DFT code, 6 runs (107 atoms): 84 to 228 s each on one H100.", "r²SCAN+rVV10 search for a lower electronic state in our DFT code, 5 runs (107 atoms): 592 to 1,420 s each on 16 vCPUs (AMD EPYC, AMD EPYC 9755, Intel Xeon).", "screened hybrid single point in our DFT code (108 atoms): 31 s on one H200.", "screened hybrid single point with a search for a lower electronic state in our DFT code, 4 runs (107 atoms): 136 to 185 s each on one H100.", "rev-vdW-DF2 single point in our DFT code (108 atoms): 26 s on 16 vCPUs (AMD EPYC).", "rev-vdW-DF2 relaxation with a search for a lower electronic state in our DFT code, 4 runs (107 atoms): 486 to 776 s each on 16 vCPUs (Intel Xeon).", "r²SCAN+rVV10 spin–orbit single point in our DFT code (108 atoms): 15 s on one H200.", "r²SCAN+rVV10 spin–orbit single point with a search for a lower electronic state in our DFT code, 4 runs (107 atoms): 63 to 84 s each on one H100.", "r²SCAN+rVV10 single point in our DFT code (243 atoms): 141 s on 32 vCPUs (AMD EPYC).", "r²SCAN+rVV10 relaxation in our DFT code, 4 runs (242 atoms): 39 to 50 s each on one H100."]}